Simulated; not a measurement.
{"material": "amorphous Sn₇₄Si₂₆ oxide", "nominal_atomic_percent": {"O": 66.67, "Si": 8.67, "Sn": 24.67}, "how_its_cells_were_made": "The learned potential PET-MAD-S 1.6 cooled 6 melts of about 102 atoms (starting temperature 3300 to 4100 K) at 73 to 90 K/ps, with its pressure corrected to DFT's, to 45% of their starting temperature, and then to 300 K in a few ps. VASP, in r²SCAN+rVV10 without spin, then relaxed each glass's atoms and volume at 0 K. Springs kept the hot anions from pairing. So fast a quench leaves more disorder than a real glass has, and the composition may really crystallise or unmix.", "cell": "Number 5 of 6. One cell's values scatter about the glass's.", "atoms_in_the_cell": {"O": 68, "Si": 9, "Sn": 25}, "structure": {"method": "A learned potential's quench, last relaxed in r²SCAN+rVV10 by our DFT code.", "cubic_cell_side_angstrom": 10.922, "positions_angstrom": {"O": [[6.1, 8.15, 7.88], [2.68, 2.71, 8.5], [4.89, 5.24, 3.06], [2.47, 5.34, 2.05], [6.81, 3.28, 0.99], [2.6, 0.94, 3.84], [10.07, 3.89, 6.41], [0.56, 4.58, 9.16], [9.18, 4.1, 0.25], [3.69, 3.03, 2.05], [6.72, 6.89, 0.54], [4.44, 3.23, 4.68], [7.52, 5.46, 2.65], [0.52, 2.53, 4.44], [6.15, 10.76, 7.42], [6.21, 1.58, 2.7], [8.17, 6.03, 7.16], [7.21, 8.05, 2.85], [5.86, 1.06, 5.14], [1.93, 8.34, 5.57], [2.38, 1.83, 6.21], [0.66, 10.89, 5.13], [7.68, 3.4, 4.13], [6.76, 6.55, 5.17], [4.29, 1.83, 10.39], [0.18, 9.56, 7.85], [7.56, 9.16, 10.11], [10.09, 8.71, 4.86], [4.68, 9.87, 9.71], [1.83, 3.53, 10.88], [4.31, 8.33, 1.28], [2.19, 7.57, 8.4], [7.7, 10.32, 3.77], [4.6, 4.97, 0.51], [0.82, 6.57, 0.19], [6.03, 4.96, 9.2], [0.15, 9.14, 10.41], [0.06, 6.65, 7.0], [8.45, 8.81, 6.69], [2.22, 4.71, 6.9], [5.42, 4.6, 6.41], [9.22, 7.01, 1.47], [6.5, 10.14, 1.34], [8.97, 0.08, 8.02], [3.43, 7.34, 3.54], [1.01, 1.7, 1.78], [8.78, 3.6, 8.65], [3.21, 10.26, 7.54], [9.62, 5.86, 4.41], [4.66, 7.17, 9.76], [10.63, 9.74, 2.33], [10.49, 4.3, 2.46], [8.95, 1.76, 2.54], [9.14, 0.99, 5.51], [5.09, 9.5, 3.53], [6.95, 1.54, 9.95], [0.08, 1.59, 7.92], [4.14, 7.03, 6.84], [1.66, 5.58, 4.54], [9.79, 0.79, 10.72], [3.3, 5.08, 9.25], [4.12, 0.56, 1.67], [0.87, 7.38, 2.84], [2.45, 9.56, 2.75], [9.68, 6.68, 9.36], [4.79, 1.95, 7.48], [7.29, 2.31, 6.88], [1.93, 0.53, 10.05]], "Si": [[6.61, 9.55, 2.9], [4.66, 5.56, 9.97], [2.1, 3.99, 9.26], [3.84, 8.74, 2.75], [6.08, 1.27, 6.75], [3.95, 4.62, 1.93], [7.65, 6.87, 1.83], [1.54, 1.39, 4.95], [2.15, 6.42, 3.21]], "Sn": [[4.03, 8.57, 8.22], [8.47, 3.78, 2.15], [10.33, 0.66, 1.64], [2.66, 1.69, 0.75], [7.36, 3.5, 10.01], [9.95, 10.17, 6.27], [9.85, 5.22, 7.99], [5.89, 1.18, 0.71], [0.3, 7.78, 8.88], [7.66, 1.33, 4.14], [0.18, 4.71, 0.47], [5.78, 8.58, 10.91], [6.11, 6.31, 7.16], [3.59, 0.79, 8.79], [0.04, 0.13, 9.28], [8.77, 7.17, 5.54], [4.39, 1.57, 3.52], [6.12, 4.71, 4.45], [2.13, 6.64, 6.49], [3.61, 3.35, 6.56], [10.81, 8.05, 1.16], [7.46, 9.63, 8.27], [10.89, 4.39, 4.56], [9.24, 2.16, 7.24], [1.01, 9.15, 4.04]]}}, "density": {"method": "The volume that VASP's r²SCAN+rVV10 gave after the learned potential's quench.", "known_error": "It was 4% from the measured density (root mean square) in 45 oxide glasses and dense films.", "g_per_cm3": 5.49}, "thermal_conductivity": {"method": "Calculated by the harmonic theory of Allen and Feldman, in r²SCAN+rVV10 without spin, by our plane-wave PAW DFT code. That relaxed the cell's atoms again at its volume, to 0.003 eV/Å, and found its force constants by perturbation theory, at 500 eV and Γ. They were interpolated to 4×4×4 wavevectors, with the long-ranged forces of the Born charges. A mode's diffusivity sums its couplings to the others by the heat flux, and we gave that sum's delta function a Gaussian's standard deviation of 1.2 meV, which is four spacings of the lower half of the modes. The modes have Bose–Einstein statistics, and the structure is frozen at every temperature. Anharmonicity, the long free paths of sound waves, any electrons' heat and a film's interfaces are left out.", "known_error": "It usually reads low, and it failed its check on films. For about 55 bulk oxide glasses at room temperature, it gave a median 0.8 of the measured value, and 0.65 to 1.1 for eight in ten. About a quarter of those were measured as diffusivities, which we multiplied by our own heat capacities. For 19 oxide and nitride films the median was 0.8 too, but that range was 0.5 to 1.6, and it predicted the changes between one laboratory's films no better than assuming none. In–Zn and In–Ga–Zn oxides read 0.45 to 0.75, and no oxide of Hf or Zr could be checked. Other temperatures are nearly unchecked, and the cold values can be much lower still, as Si₃N₄'s was at 100 K.", "at_300_k_w_per_m_k": 0.728, "along_x_y_and_z_at_300_k_w_per_m_k": [0.696, 0.745, 0.741], "by_temperature_w_per_m_k": {"100 K": 0.413, "150 K": 0.54, "200 K": 0.626, "250 K": 0.685, "300 K": 0.728, "400 K": 0.781, "500 K": 0.811, "600 K": 0.829}}, "dielectric_response": {"method": "Perturbation theory in r²SCAN+rVV10 by our DFT code, on a shifted 2×2×2 mesh, with the ions' part from the harmonic modes at Γ. One soft mode can dominate that part in a cell.", "known_error": "These weren't themselves checked against measurements. In 356 oxide cells both constants were a median 2% above those of a method in VASP, whose static constant erred by about 25% against measured oxides. That one was 1.6 to 1.8 times too high for five of nine films with much La or Zr, and only 0.4 to 0.6 of the four highest measured constants, those of Nb₂O₅, SrTa₂O₆, LaLuO₃ and a bismuth borate.", "electronic_dielectric_constant": 3.75, "static_dielectric_constant": 13.5, "mean_born_charges_e": {"O": -1.95, "Si": 3.47, "Sn": 4.04}}, "run_times": ["r²SCAN+rVV10 relaxation, perturbation theory with a field and Allen–Feldman sums in our DFT code (102 atoms): 600 s on 16 vCPUs (AMD EPYC)."]}